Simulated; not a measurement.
{"formula": "YMnGa4", "space_group": "Cmcm", "property": "altermagnetism and spin splitting", "method": {"name": "r²SCAN", "program": "dft", "known_error": "Its classing of a given order agreed with a second analysis for all 137 antiferromagnets in our tests, so it is as sure as the calculated order and structure."}, "notes": ["The remaining notes are on the crystal's structure and ground state.", "r²SCAN can give a metal moments that are too large, or that the real one lacks, and can choose the wrong order."], "structure": {"cell": {"a": 4.16, "b": 16.183, "c": 6.377}, "sites": [["Y", "4c", 0, 0.3911, 0.25], ["Mn", "4c", 0, 0.7279, 0.25], ["Ga", "4a", 0, 0, 0], ["Ga", "4c", 0, 0.574, 0.25], ["Ga", "8f", 0, 0.1727, 0.0487]], "relaxed_in": "r²SCAN", "starting_structure": "a calculated one from the Alexandria database"}, "values": {"is_altermagnet": false, "largest_spin_moment_within_a_sphere_μB": 3.34}, "ground_state": {"method": "r²SCAN", "program": "dft", "energy_above_hull_meV_per_atom": 76, "magnetic_order": "antiferromagnetic"}, "notes_on_the_results": {"notes": ["In the calculated order, spins are parallel out to 7.61 Å, and opposed in all of the Mn–Mn pairs at 8.04 Å and in none at 8.32 Å. The real crystal's pattern can be another.", "It isn't an altermagnet, since a translation takes one spin's atoms to the other's, which makes the two spins' bands the same at every k-point. None of the orders that were searched is one."]}}